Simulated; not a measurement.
{"formula": "CaB5O8(OH)·H2O", "space_group": "P2_1/c", "property": "spin–orbit splittings at the band edges", "method": {"name": "r²SCAN with spin–orbit coupling", "program": "dft", "known_error": "In our tests on 11 semiconductors with no atom heavier than tellurium, r²SCAN's split-off energies were typically 5% under the measured ones (in Carrier and Wei, arXiv:cond-mat/0403409), while its gaps are usually too narrow, and its spin splittings have had only one test against measurement (Sakano et al., arXiv:1205.3005)."}, "notes": ["The bands, and so the gap, were made self-consistent with spin–orbit coupling, with no atom moved.", "The crystal has an inversion, which with time reversal keeps every level twofold, so no band's spins are split.", "Coordinates of k are in the reciprocal axes of the conventional cell.", "The remaining notes are on the crystal's structure and ground state.", "The gap in r²SCAN+rVV10 is typically 20 to 30% too narrow, by our tests."], "structure": {"cell": {"a": 6.511, "b": 19.355, "c": 6.513, "beta": 119.4}, "sites": [["Ca", "4e", 0.1813, 0.1933, 0.0414], ["H", "4e", 0.1213, 0.0391, -0.0542], ["H", "4e", 0.1764, 0.5426, 0.093], ["H", "4e", 0.374, 0.0519, 0.1571], ["B", "4e", 0.0872, 0.155, 0.551], ["B", "4e", 0.2222, 0.6841, 0.3487], ["B", "4e", 0.3229, 0.6716, 0.0417], ["B", "4e", 0.3239, 0.0491, 0.6478], ["B", "4e", 0.4866, 0.6599, 0.7685], ["O", "4e", 0.0099, 0.1912, 0.3204], ["O", "4e", 0.0921, 0.6659, 0.8764], ["O", "4e", 0.1082, 0.0813, 0.5249], ["O", "4e", 0.2149, 0.0718, 0.0677], ["O", "4e", 0.2724, 0.6905, 0.5745], ["O", "4e", 0.3, 0.1884, 0.7257], ["O", "4e", 0.3337, 0.5217, 0.1632], ["O", "4e", 0.3902, 0.6721, 0.282], ["O", "4e", 0.4733, 0.5855, 0.7393], ["O", "4e", 0.5023, 0.6781, 0.9968]], "relaxed_in": "r²SCAN+rVV10", "starting_structure": "a measured one from the Crystallography Open Database"}, "values": {"r²SCAN_gap_without_the_coupling_eV": 6.18, "r²SCAN_gap_with_the_coupling_eV": 6.18, "valence_top_at": "zone-boundary point k = (0.5, 0, 0)", "conduction_bottom_at": "Γ", "valence_spin_splitting_meV": 0, "valence_spin_splitting_coefficient_α_eV_Å": 0, "conduction_spin_splitting_meV": 0, "conduction_spin_splitting_coefficient_α_eV_Å": 0}, "ground_state": {"method": "r²SCAN+rVV10", "program": "dft", "energy_above_hull_meV_per_atom": 8, "magnetic_order": "none"}, "notes_on_the_results": {"notes": ["Without the coupling, neither edge is a threefold level that lies clear of the other bands, so no split-off energy is given."]}, "run_times": {"this_property": ["r²SCAN single point, 2 runs (76 atoms): 13 s (12 k-points) and 36 s (72 k-points) on 16 vCPUs (AMD EPYC).", "r²SCAN single point with band energies, 3 runs (76 atoms, 12 k-points): from 15 s (bands at 10 k-points) to 41 s (bands at 54 k-points) on 16 vCPUs (AMD EPYC), summing to 81 s.", "r²SCAN+SOC single point with band energies (76 atoms, 12 k-points, with a search for the band edges over many further k-points): 48 s on 16 vCPUs (AMD EPYC).", "Together these used 47 vCPU-minutes."]}}